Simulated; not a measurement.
{"formula": "MgTe", "space_group": "R-3m", "property": "band gap under pressure", "method": {"name": "r²SCAN+rVV10, from cells of slightly less and more volume with the shape and atoms relaxed, at 0 K", "program": "dft", "known_error": "In our tests of r²SCAN on nine mostly stiff crystals without moments, the gap's dE/d ln V was on average 1.0 eV from the measured one and its dE/dP 7 meV per GPa, though a soft crystal's error per GPa can be many times that."}, "notes": ["Its molecules, chains or layers are only weakly bound to one another, so the modulus, and any slope per GPa, is rough.", "The slopes leave out spin–orbit coupling, which can change them.", "The remaining notes are on the crystal's structure and ground state.", "The gap in r²SCAN+rVV10 is typically 20 to 30% too narrow, by our tests.", "With spin–orbit coupling a gap in r²SCAN+rVV10 is usually too narrow, so it needn't be nearer the real one than the gap without."], "caution": "The crystal's structure or ground state is in some doubt; see the notes after the results.", "structure": {"cell": {"a": 4.633, "c": 21.359}, "sites": [["Mg", "6c", 0, 0, 0.1173], ["Te", "6c", 0, 0, 0.2526]], "relaxed_in": "r²SCAN+rVV10", "starting_structure": "a calculated one from the Alexandria database"}, "values": {"gap_slope_with_pressure_meV_per_GPa": -296, "gap_slope_with_log_volume_eV": 4.82, "least_direct_gap_slope_with_log_volume_eV": 1.78, "hydrostatic_bulk_modulus_GPa": 16.3}, "ground_state": {"method": "r²SCAN+rVV10", "program": "dft", "energy_above_hull_meV_per_atom": 71, "band_gap_eV": 2.47, "band_gap_with_spin_orbit_eV": 2.33, "magnetic_order": "none"}, "notes_on_the_results": {"notes": ["With 2% less and more volume (steps of 0.02 in ln V), and the shape and atoms relaxed, the pressure changes by +0.36 and −0.29 GPa, which is a bulk modulus of 16.3 GPa. Each 1% of volume changes a by 0.14% and c by 0.72%.", "The r²SCAN+rVV10 gap changes by −99 meV when squeezed and by +94 meV when stretched, so dE/d ln V is 4.82 eV and dE/dP is −295.7 meV per GPa.", "The least direct gap changes by −36 meV when squeezed and by +35 meV when stretched, so its dE/d ln V is 1.78 eV and its dE/dP is −109.1 meV per GPa.", "The remaining notes are on the crystal's structure and ground state.", "The crystal's relaxation began in space group P-3m1 with 12 atoms in the primitive cell, and ended within 0.03 Å of the higher symmetry of space group R-3m.", "The crystal lies 71 meV per atom above another structure of this formula, a measured one (COD 1538744) in space group P6_3mc."]}, "run_times": {"this_property": ["r²SCAN+rVV10 relaxation in a fixed cell, 5 runs (4 atoms, 320 k-points): from 9 s (1 step) to 22 s (3 steps) on 4 vCPUs (Intel Xeon), summing to 70 s.", "r²SCAN+rVV10 single point with band energies, 3 runs (4 atoms, 108 k-points, bands at 28 k-points): 8 to 10 s each on 4 vCPUs (Intel Xeon), summing to 26 s.", "Together these used 6.4 vCPU-minutes."]}}